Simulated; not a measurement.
{"formula": "NaTl2F3", "space_group": "Immm", "property": "relaxed structure and formation energy", "method": {"name": "r²SCAN+rVV10", "program": "our DFT code", "known_error": "On layered crystals in our tests, it missed measured formation enthalpies by 0.08 eV per atom and volumes by 1.9% on average; but in 131 F-rich crystals, r²SCAN+rVV10, mostly without a U, made every volume smaller than the measured one, by 6% on average. Its competing phases and elements may have used any of our builds. Put on one zero, their energies agreed within 0.13 meV per atom in nine of ten, but about one magnetic run in fifty ended in another state."}, "notes": ["A learned potential took the relaxation's first steps, and DFT finished it. No distortion of lower symmetry was looked for, except any that an order of spins or orbitals brings, so the crystal may be unstable against one.", "The values with spin–orbit coupling rest on a further run, with no atom moved. All the others leave it out. In our tests on six compounds, our DFT code and VASP differed by 0.01 eV per atom on average in the coupling's effect on the formation energy.", "The hull is built from a list of measured and predicted phases of these elements, in the same method. Most of those were relaxed by a learned potential and then loosely by DFT, which in a few left the potential's cell as it was.", "Without spin–orbit coupling, which lowers free atoms of Tl, Pb, Bi and Po, the cohesive energy is too high.", "A label such as F1 counts that element's sites, in the structure's order.", "The formation energy is relative to bcc Na, hcp Tl and F₂ molecules.", "Without spin–orbit coupling, the gap in r²SCAN+rVV10 of a halide of Tl or Pb is typically about 10% too narrow.", "With spin–orbit coupling a gap in r²SCAN+rVV10 is usually too narrow, so it needn't be nearer the real one than the gap without."], "structure": {"cell": {"a": 3.451, "b": 5.008, "c": 12.252}, "sites": [["Na", "2a", 0, 0, 0], ["Tl", "4i", 0, 0, 0.3356], ["F", "2d", 0.5, 0, 0.5], ["F", "4j", 0.5, 0, 0.119]], "relaxed_in": "r²SCAN+rVV10", "before_relaxation": {"source": "a calculated one from the Alexandria database", "space_group": "Immm", "cell": {"a": 3.604, "b": 5.188, "c": 12.411}, "sites": [["Na", "2a", 0, 0, 0], ["Tl", "4i", 0, 0, 0.3379], ["F", "2d", 0.5, 0, 0.5], ["F", "4j", 0.5, 0, 0.1223]]}}, "values": {"formation_energy_eV_per_atom": -2.191, "energy_above_hull_meV_per_atom": 62, "cohesive_energy_eV_per_atom": 3.61, "band_gap_eV": 2.07, "gap_is_direct": true, "least_direct_gap_eV": 2.07, "density_g_per_cm3": 7.67, "volume_Å3_per_atom": 17.65, "magnetic_order": "none", "formation_energy_with_spin_orbit_eV_per_atom": -2.133, "band_gap_with_spin_orbit_eV": 1.88, "least_direct_gap_with_spin_orbit_eV": 1.88, "dimensions_of_bonding": 2, "is_polar": false, "nearest_neighbours_Å": {"Na–F": 2.26, "Tl–F": 2.56}, "neighbours": {"Na": "6 F (4 at 2.26 and 2 at 2.50 Å) [NaF₆ octahedron, uneven bonds, angles 80 to 100°]", "Tl": "4 F (2 at 2.56 and 2 at 2.65 Å) [TlF₄, all to one side, with angles of 81 and 155°; 2 more F at 3.17 Å]", "F1": "2 Na at 2.50 Å and 4 Tl at 2.65 Å", "F2": "2 Na at 2.26 Å (100° apart) and 2 Tl at 2.56 Å"}, "shortest_distances_of_other_pairs_Å": {"Na–Na": 3.45, "Tl–Tl": 3.45, "Na–Tl": 3.65}, "lowest_mixture_of_other_formulas": [{"formula": "TlF", "space_group": "Pbcm", "share_of_atoms": 0.667, "formation_energy_eV_per_atom": -1.889, "structure_is_from": "the Materials Project"}, {"formula": "NaF", "space_group": "Fm-3m", "share_of_atoms": 0.333, "formation_energy_eV_per_atom": -2.981, "structure_is_from": "the Materials Project"}], "energy_above_that_mixture_meV_per_atom": 62}, "notes_on_the_results": {"notes": ["Through its 6 F, Na shares edges with 2 Na and 8 Tl, and corners with 2 Na (Na–F–Na 180°). Through its 4 F, Tl shares edges with 4 Na and 1 Tl, and corners with 6 Tl (Tl–F–Tl 81 to 180°).", "The strongest bonds, judged by their lengths, form layers, and the shortest contact between those is Tl–F at 3.17 Å.", "Another structure of this formula, one from Alexandria in space group I4/mmm, lies 1 meV per atom above the crystal, which counts as a tie, and its volume is about 3% larger.", "No moments survive from a start with parallel spins.", "The band gap is direct, at the zone-boundary point k = (0.5, 0.5, 0). The valence bands are as high at the zone-boundary point k = (0.5, 0.5, 0.5), to within 0.01 eV. Here k is in the reciprocal axes of the conventional cell."]}, "run_times": {"relaxation_and_ground_state": ["The learned potential PET-MAD, first guess at the structure, which DFT may not use (6 atoms): 11 s on 4 vCPUs (AMD EPYC).", "Our DFT code, r²SCAN+rVV10 single point, 2 runs (6 atoms): 7 s (60 k-points) and 8 s (96 k-points, spin-polarised) on 4 vCPUs (Intel Xeon).", "Our DFT code, r²SCAN+rVV10 relaxation (6 atoms, 96 k-points, 8 steps): 15 s on 4 vCPUs (Intel Xeon).", "Our DFT code, r²SCAN+rVV10 relaxation (6 atoms, 432 k-points, 4 steps): 14 s on 16 vCPUs (Intel Xeon).", "Our DFT code, r²SCAN+rVV10 single point with band energies, 3 runs (6 atoms, 96 k-points): from 7 s (bands at 18 k-points) to 15 s (bands at 109 k-points) on 4 vCPUs (Intel Xeon), summing to 31 s.", "Our DFT code, r²SCAN+rVV10+SOC single point with band energies (6 atoms, 60 k-points, bands at 11 k-points): 17 s on 4 vCPUs (Intel Xeon).", "Our DFT code, r²SCAN+rVV10+SOC single point with band energies (6 atoms, 60 k-points, with a search for the band edges over many further k-points): 7 s on 16 vCPUs (Intel Xeon).", "Together these used 12 vCPU-minutes."]}}